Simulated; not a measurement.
{"formula": "AgPuO3", "space_group": "Pnma", "property": "refractive index and optical absorption", "method": {"name": "r²SCAN by independent particles, moved to HSE06's gap, without excitons, local fields, phonons or spin–orbit coupling", "program": "dft", "known_error": "We have no test on magnets, and in our tests on 54 other crystals with direct gaps over 1.2 eV, it missed the refractive index measured below the gap by 3% on average."}, "notes": ["Spin–orbit coupling, which is left out, splits a partly filled f shell, and may change the gap and this spectrum markedly.", "The onsets share the error of HSE06's gap. We have no test on such magnets, and in our tests on four magnetic dioxides of actinides HSE06 missed the measured gap by 0.3 eV on average.", "The remaining notes are on the crystal's structure and ground state.", "A partly filled 5f shell has several states in r²SCAN, and a calculation can end in one that is up to 0.1 eV per atom above the lowest, with another gap and another ranking of the magnetic orders.", "r²SCAN puts the filled 5f levels of plutonium too high and the empty ones too low, so the real gap may be much wider than r²SCAN's, as it was by 1.5 to 2 eV in our tests of three dioxides.", "r²SCAN can choose the wrong magnetic order, or give one to a crystal that really has none."], "caution": "Some of these results are doubtful; see the notes after them.", "values": {"refractive_index_at_long_wavelengths": 2.62, "electronic_permittivity": 6.88, "refractive_index_at_589_nm": 3.29, "refractive_index_at_589_nm_by_polarisation": {"along a": 3.35, "along b": 3.24, "along c": 3.28}, "birefringence_at_long_wavelengths": 0.021, "birefringence_at_589_nm": 0.11, "abbe_number": null, "onset_of_direct_absorption_at_1_per_μm_eV": 2.0, "onset_above_band_gap_eV": 0.12, "onset_of_direct_absorption_at_10_per_μm_eV": 2.27, "direct_absorption_at_589_nm_per_μm": 3.7, "efficiency_of_an_ideal_solar_cell_0.5_μm_thick_by_direct_absorption_percent": 21.4}, "structure": {"cell": {"a": 6.02, "b": 8.161, "c": 5.694}, "sites": [["Ag", "4c", 0.001, 0.25, 0.4833], ["Pu", "4a", 0, 0, 0], ["O", "4c", 0.4875, 0.25, 0.6201], ["O", "8d", 0.2553, 0.5653, 0.7387]], "relaxed_in": "r²SCAN", "starting_structure": "a calculated one from the Open Quantum Materials Database"}, "ground_state": {"method": "r²SCAN", "program": "dft", "energy_above_hull_meV_per_atom": 75, "magnetic_order": "ferromagnetic"}, "notes_on_the_results": {"notes": ["Every transition is moved up by 1.18 eV, which makes the least direct gap 1.88 eV, as in HSE06. That is also its band gap, to within 0.02 eV.", "The transition across r²SCAN's least direct gap, at Γ, is forbidden or nearly so: its Kane energy 2|p|²/m is under 0.01 eV. No transition at that point up to 3.0 eV higher has a mean Kane energy of 1 eV.", "The polarisations' onsets lie close together: their spread, from where one reaches 1 per μm to where all do, is 0.04 eV.", "Up to 9 eV, the mean ε₂, smoothed by 0.1 eV, has peaks of 6.9 at 2.7 eV and 6.6 at 7.1 eV.", "Light of 589 nm lies above the direct gap, so the index there is the real part of a complex one, which we haven't tested and which can change fast with the wavelength. The mean index rises by 0.2769 from 656 to 486 nm, for an Abbe number of 8.3, which doesn't count, since the crystal absorbs at or near those wavelengths.", "Sunlight (AM1.5G) offers 17.6 mA/cm² above the band gap of 1.87 eV, of which a film 500 nm thick on a mirror, with no reflection at its front, absorbs 14.8. With only the radiative loss of a perfect absorber with that gap, a film's efficiency would be 21.4%. That is as uncertain as the absorption near the edge.", "The shift exceeds the gap that it corrects, so the strength of the absorption near the edge is uncertain. Where that absorption is strong, the index is uncertain too, even at long wavelengths. In a magnet one shift for all transitions is crude, and those within an ion's own shell, which colour many such crystals, are missing. With Pu, spin–orbit coupling could lower the edge by anything from almost nothing to about 1.2 eV, and no value from this spectrum is corrected for that. If p, d or f levels of Pu form a band edge, spin–orbit coupling mixes them, which can brighten a weak or forbidden transition, though not one that parity forbids. r²SCAN misplaces the f levels of Pu, so the transitions from or to them are unreliable.", "The remaining notes are on the crystal's structure and ground state.", "The crystal's relaxation moved far from the starting structure.", "The ground state's moments on plutonium are the spins alone, without the orbital moments that spin–orbit coupling brings. The real moments on plutonium, and their order, may be quite different, or they may vanish."]}, "run_times": {"this_property": ["HSE06 single point with band energies, 2 runs (20 atoms, 36 k-points, bands at 8 k-points, spin-polarised): 6.4 to 6.9 min each on 16 vCPUs (AMD EPYC).", "PBEsol+U single point, 2 runs (20 atoms, 8 k-points, spin-polarised): 13 to 36 s each on 4 vCPUs (Intel Xeon).", "PBEsol+U search for the lowest filling of the orbitals (20 atoms, 8 k-points, spin-polarised, light settings): 2.5 min on 4 vCPUs (Intel Xeon).", "r²SCAN single point with independent-particle optics, 2 runs (20 atoms, 192 k-points, spin-polarised): 2.6 min (1 k-point for the optics, 74 empty bands) and 18 min (109 empty bands, k·p interpolation between the k-points) on 16 vCPUs (Intel Xeon).", "Together these used 9.3 vCPU-hours."]}}